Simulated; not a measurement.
{"formula": "Si3N4", "space_group": "P31c", "property": "Pockels effect", "method": {"name": "r²SCAN perturbation theory for χ⁽²⁾, the Raman tensors, the Born charges and the vibrations at Γ, in a clamped cell at 0 K and at low optical frequency", "program": "The DFT code, with our own scripts for combining those by Veithen, Gonze and Ghosez's formula", "known_error": "In our tests on ten bulk crystals with gaps over 1.5 eV in r²SCAN, a main entry was typically 16% from the measured one and 0.6 to 1.3 times it, but three or four times off against films of AlN and GaN, and other entries were rougher."}, "notes": ["r is in Voigt's notation, with x along a and z along c. Symmetry gives the entries that aren't listed, and all change sign in the inverted crystal.", "Each largest value is over all polarisations of the light and directions of the field. The field's sense, which isn't given, is the one that makes r positive, and its parts' signs follow that.", "A field E changes the refractive index n by −n³rE/2.", "The remaining notes are on the crystal's structure and ground state.", "The gap in r²SCAN is typically 20 to 30% too narrow, by our tests."], "values": {"largest_r_pm_per_V": 0.14, "largest_n3r_pm_per_V": 1.09, "largest_n3r_over_the_permittivity_along_the_field_pm_per_V": 0.14, "of_the_largest_r": {"light_polarised": "at θ = 49° from z and φ = 60° from x", "field": "at θ = 60° from z and φ = 60° from x", "electrons_part_pm_per_V": 0.14, "ions_part_pm_per_V": 0.0, "clamped_permittivity_along_the_field": 7.71, "vibrations_that_give_most": [{"frequency_cm-1": 865, "part_pm_per_V": -0.04, "kinetic_energy": "76% on N and 24% on Si"}]}, "r_pm_per_V": {"r51": 0.11, "r13": 0.08, "r33": 0.06, "r11": -0.02}, "electrons_parts_pm_per_V": {"r51": 0.11, "r13": 0.11, "r33": -0.11, "r11": -0.08}, "ions_parts_pm_per_V": {"r51": 0.0, "r13": -0.03, "r33": 0.17, "r11": 0.06}, "refractive_indices_for_light_polarised": {"across c": 2.008, "along c": 1.996}}, "measured": ["Measured: refractive index 2.05 (α, at 589 nm, in the basal plane).", "Measured: refractive index 2.02 (α, single crystal, at 589 nm, along c, immersion)."], "structure": {"cell": {"a": 7.752, "c": 5.619}, "sites": [["Si", "6c", 0.082, 0.5125, 0], ["Si", "6c", 0.0863, 0.8328, 0.2922], ["N", "2a", 0, 0, 0.2928], ["N", "2b", "1/3", "2/3", 0.9445], ["N", "6c", 0.0034, 0.6852, 0.0386], ["N", "6c", 0.0455, 0.3902, 0.2727]], "relaxed_in": "r²SCAN", "starting_structure": "a calculated one from the Materials Project"}, "ground_state": {"method": "r²SCAN", "program": "dft", "energy_above_hull_meV_per_atom": 0, "magnetic_order": "none"}, "notes_on_the_results": {"notes": ["The electrons' response keeps r²SCAN's own gap, which is about 5.3 eV on its k-mesh, though a mesh can miss the band edges. The cell is clamped, as above its acoustic resonances, so the part that a piezoelectric strain adds is left out.", "The product n³r is largest for about the same light and field as r.", "The ratio of n³r to the clamped permittivity along the field is largest for about the same light and field as r."]}, "run_times": {"this_property": ["r²SCAN DFPT Raman tensors and χ⁽²⁾ with their ground state (28 atoms, 12 k-points, 96-point k-mesh for the field's response in a reduced basis): 9.6 min on 16 vCPUs (AMD EPYC).", "r²SCAN DFPT Γ-point phonons, permittivity and Born charges with their ground state (28 atoms, 36 k-points, 4×4×4 k-mesh for the field's response in a reduced basis): 9.2 min on 16 vCPUs (Intel Xeon).", "Together these used 5.0 vCPU-hours."]}}